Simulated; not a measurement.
{"formula": "Cr5Al8", "space_group": "R3m", "property": "core-level shift in X-ray photoemission", "of": {"line": "Cr 2p", "reference": "chromium, in space group 229"}, "method": {"name": "r²SCAN without spin–orbit coupling, with a core electron lifted to the Fermi level on one atom in a supercell of 26 atoms, and the valence electrons relaxed (ΔSCF). Our own script subtracts the reference crystal's result", "program": "VASP 6.6.1", "known_error": "Our only tests on magnets were ten lines of Fe, Co, Ni, NiO, Co₃Sn₂S₂, CuBi₂O₄ and VN (to which r²SCAN gives moments), of which divalent Cu's lay 1.5 eV below the measured one, and the others from 0.7 below to 0.4 above, while in ionic oxides without moments most lines were about 1 eV too high. Those tests didn't try a hole again from a larger moment. The reference was allowed no moments, and allowing them could change this shift."}, "notes": ["The sites of Cr are numbered as the structure lists them, and a value without a site is the mean over its atoms.", "A positive shift is a higher binding energy than the reference's. The initial-state part is from the level's depth in the ground state, and the screening part is positive where the hole is screened less well than in the reference. Satellites, vibrations and surfaces are left out.", "The reference was calculated at its measured structure.", "The remaining notes are on the crystal's structure and ground state.", "r²SCAN puts the magnetic metals Cr, Fe and Co too low in energy beside many of their compounds, so one that has been made can seem unstable, most of all where that element is among its competing phases.", "r²SCAN can give a metal moments that are too large, or that the real one lacks, and can choose the wrong order.", "r²SCAN's large moments on Cr made several metals' volumes over 5% too large in our tests."], "values": {"binding_energy_from_the_fermi_level_eV": 573.5, "binding_energy_shift_eV": null, "initial_state_part_eV": null, "screening_part_eV": null, "binding_energy_from_the_fermi_level_by_site_eV": {"Cr1": 573.56, "Cr2": 573.42, "Cr3": 573.48, "Cr4": 573.58}, "binding_energy_shift_by_site_eV": null, "initial_state_part_by_site_eV": null, "screening_part_by_site_eV": null, "counted_from": "the Fermi level", "reference_counted_from": "the Fermi level"}, "structure": {"cell": {"a": 13, "c": 7.945}, "sites": [["Cr", "3a", 0, 0, 0], ["Cr", "9b", 0.074, 0.926, 0.7441], ["Cr", "9b", 0.1172, 0.8828, 0.0646], ["Cr", "9b", 0.2186, 0.7814, 0.5845], ["Al", "3a", 0, 0, 0.4977], ["Al", "9b", 0.1169, 0.8831, 0.4292], ["Al", "9b", 0.2157, 0.7843, 0.244], ["Al", "9b", 0.2527, 0.7473, 0.9033], ["Al", "18c", 0.0074, 0.3786, 0.4702]], "relaxed_in": "r²SCAN", "starting_structure": "a measured one from the Crystallography Open Database"}, "ground_state": {"method": "r²SCAN", "program": "our DFT code", "energy_above_hull_meV_per_atom": 165, "magnetic_order": "ferrimagnetic"}, "notes_on_the_results": {"notes": ["The spins were started in the crystal's ferrimagnetic order. The reference, chromium, is calculated with no moments allowed, so any shift includes what the moments themselves do. Any shift or part of it that depends much on that choice is left out. The binding energy depends on it by as many eV as the shift does. The calculated moment on Cr, if it is real, would split the line into a multiplet. That is left out, since the level is averaged over both spins, so a spectrum's tallest peak may lie elsewhere. The hole changes its atom's valence moment from 2.8 to 3.3 μB at Cr1, from 2.7 to 3.2 μB at Cr2, from 2.9 to 3.3 μB at Cr3 and from 2.4 to 3.0 μB at Cr4. A real line then has satellites, and this is the energy of its best screened part.", "The level's depth is from the crystal's own cell, and the screening part from two runs of the supercell with the same settings, with the hole and without. There the hole's atom is a species of its own, and the others may have softer PAW files. A first run of the hole at Cr1, continued from the ground state, lowered its atom's moment to 1.0 μB, so a second was minimised directly, from about 1.5 μB more than the atom has in the ground state, on another patched build of the same VASP. That one is 0.37 eV lower, and is the one taken. The times include both. No other start was tried."]}, "run_times": {"this_property": ["VASP, r²SCAN ground state with its core levels, 2 runs: 15 s (1 atom, 26×26×26 k-mesh) and 20 min (26 atoms, 256 k-points, spin-polarised) on 16 vCPUs (Intel Xeon).", "VASP, r²SCAN ΔSCF core-level binding energy from a ground state and a core-hole run, 5 runs (4×4×4 k-mesh): from 8.3 min to 37 min (both of those: 26 atoms, spin-polarised) on 16 vCPUs, summing to 86 min.", "VASP, r²SCAN core-hole run by direct minimisation (26 atoms, 4×4×4 k-mesh, spin-polarised): 17 min on 16 vCPUs (AMD EPYC).", "Together these used 33 vCPU-hours.", "Its runs, timed or not, include those on its reference."]}}